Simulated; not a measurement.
{"title": "The residual resistivity of RhSi (MnP type) with vacancies on sites of Rh, 3.0 for each 100 of all its sites, which is 6% of its Rh sites", "composition, at.%": {"Si": 51.5, "Rh": 48.5}, "the perfect crystal": "RhSi (MnP type), Pnma (62)", "series": ["The residual resistivity of RhSi (MnP type) with vacancies on sites of Rh", "The residual resistivity of RhSi (MnP type) with defects, about 3 for each 100 of all the crystal's sites", "The residual resistivity of silicides with vacancies on sites of the other element, about 3 for each 100 of all the crystal's sites"], "method": "The Kubo–Greenwood formula, summed by our own script on the levels and velocities of plane-wave PAW DFT in VASP 6.6.1, in r²SCAN, PBEsol and LDA, all on structures that PBEsol relaxed at 400 eV on 2×2×2 k-points. Each method has one self-consistent run on each cell, on 8 other inequivalent k-points, at 400 eV, with a Gaussian smearing of 0.1 eV and the PBE PAW datasets Si and Rh. The runs have no spin, and no moments were tried. A periodic cell conducts perfectly by itself, so each one's conductivity, as a mean over directions, was summed with an added scattering rate η of 0.1 to 0.5 eV (a Lorentzian's half width), and fitted to 1/(ρ + aη) + cη. The result is the cells' mean ρ, and the extrapolation is our own. The atoms are at rest, so it leaves out phonons, as well as grain boundaries, surfaces, spin–orbit coupling and localisation beyond the cell.", "structures found by": "Three supercells of different shapes each had 100 Si and 100 Rh sites. In each, 6 random Rh atoms were taken out. Each cell was shaken and relaxed on the learned potential PET-MAD, and PBEsol then relaxed its atoms and its cell. The disorder is frozen in, and wasn't annealed. We didn't calculate whether the crystal would hold so much, or would hold it in this form, so a real film may instead have other defects, clusters or a second phase.", "our tests": "We compared about 680 of our results with about 3 defects for each 100 sites, in PBEsol, with the dilute limit by another method and program, which they needn't match exactly. In hosts with ample carriers, about 530 defects with no spin gave a median of 0.99 times that limit, with four fifths between 0.78 and 1.22 times, and all between 0.3 and 2.5. Another 70 weak scatterers, whose limit is under 5 µΩ·cm, gave 0.8 to 2.3 times, and 34 that were run with spin 0.2 to 1.9. In semimetals and other hosts with few carriers, 46 gave 0.1 to 3.3 times. That leaves out the cases that we call unresolved and ten whose guests lay in another place, and no larger amount was compared. The functionals share these errors, so their spread is no bound on them.", "lab check": "This method narrowly passed its lab check on crystals. r²SCAN (or PBEsol, for three with moments) was off by a factor of 1.32 on average, where our limit for passing is 1.35, against the measured residual resistivities of 21 crystals with 2 to 26% of vacancies or solutes. It gave 0.6 to 1.3 times the measured value, but 3.5 times for one nitride whose perfect crystal is unstable. It put in the right order all ten pairs that differ only in amount, and whose measured values differ by over 20%. None had interstitials or exchanged atoms, and none was of NiAl, TiN, Ru, Mo, Rh or Ir.", "doubts": ["The perfect crystal should give zero, but gives 27 µΩ·cm in r²SCAN, 32 µΩ·cm in PBEsol and 32 µΩ·cm in LDA, as the fit can take low transitions between a crystal's own bands for scattering. This value may be too high by about as much.", "Some of these results are doubtful; see the notes after them."], "the methods' range, as % of their mean": 1, "each element's rough share of the states at the Fermi level within the atoms' spheres, in r²SCAN, %": {"Si": 10, "Rh": 90}, "the first cell": {"vectors, Å": [[-5.573, 12.026, 0.01], [-11.113, -6.004, -6.345], [-5.589, -3.004, 12.749]], "atoms, Å": [["Si", -7.3, -2.27, -0.34], ["Si", -14.93, -3.69, 6.67], ["Si", -10.08, -2.24, -2.83], ["Si", -12.17, -3.75, 9.22], ["Si", -7.31, 0.77, -0.34], ["Si", -14.94, -0.78, 6.68], ["Si", -10.08, 0.78, -2.81], ["Si", -12.17, -0.74, 9.21], ["Si", -12.95, 0.66, 5.93], ["Si", -14.89, 2.14, 0.48], ["Si", -15.6, 0.74, 3.56], ["Si", -12.28, 2.18, 2.79], ["Si", -7.31, 3.79, -0.32], ["Si", -14.91, 2.37, 6.82], ["Si", -10.09, 3.79, -2.85], ["Si", -12.26, 2.3, 9.17], ["Si", -12.91, 3.73, 6.06], ["Si", -14.94, 5.27, 0.33], ["Si", -15.69, 3.76, 3.57], ["Si", -12.18, 5.24, 2.86], ["Si", -7.33, 6.75, -0.32], ["Si", -14.94, 5.15, 6.81], ["Si", -10.05, 6.74, -2.9], ["Si", -12.27, 5.19, 9.19], ["Si", -12.9, 6.75, 6.05], ["Si", -9.38, -3.77, 0.35], ["Si", -10.1, -5.25, 3.56], ["Si", -12.17, 8.25, 2.86], ["Si", -7.32, 9.75, -0.33], ["Si", -9.38, -3.76, 6.75], ["Si", -10.12, -5.29, 9.91], ["Si", -12.18, 8.26, 9.21], ["Si", -7.33, -2.24, 6.05], ["Si", -9.37, -0.76, 0.36], ["Si", -10.12, -2.24, 3.54], ["Si", -6.59, -0.75, 2.85], ["Si", -1.74, 0.76, -0.37], ["Si", -9.39, -0.73, 6.74], ["Si", -10.1, -2.24, 9.92], ["Si", -6.59, -0.7, 9.22], ["Si", -7.33, 0.78, 6.05], ["Si", -9.39, 2.25, 0.36], ["Si", -10.13, 0.75, 3.55], ["Si", -6.6, 2.26, 2.86], ["Si", -7.33, 0.8, 12.4], ["Si", -9.36, 2.38, 6.79], ["Si", -10.14, 0.8, 9.88], ["Si", -6.66, 2.35, 9.18], ["Si", -7.33, 3.76, 6.08], ["Si", -9.39, 5.26, 0.37], ["Si", -10.14, 3.72, 3.54], ["Si", -6.6, 5.27, 2.88], ["Si", -18.47, -2.22, 6.06], ["Si", -9.35, 5.13, 6.81], ["Si", -10.1, 3.76, 9.85], ["Si", -17.79, -0.8, 2.84], ["Si", -7.34, 6.75, 6.06], ["Si", -9.4, 8.25, 0.36], ["Si", -10.12, 6.74, 3.56], ["Si", -6.58, 8.29, 2.89], ["Si", -18.44, 0.75, 6.07], ["Si", -9.4, 8.25, 6.75], ["Si", -10.16, 6.72, 9.9], ["Si", -17.73, 2.24, 2.89], ["Si", -18.45, 3.76, -0.28], ["Si", -3.8, -0.76, 0.34], ["Si", -4.54, -2.27, 3.55], ["Si", -17.71, 5.27, -3.48], ["Si", -18.47, 3.75, 6.03], ["Si", -3.84, -0.73, 6.73], ["Si", -4.56, -2.25, 9.92], ["Si", -17.74, 5.28, 2.89], ["Si", -12.88, -5.24, -0.31], ["Si", -3.8, 2.27, 0.34], ["Si", -4.53, 0.76, 3.53], ["Si", -12.12, -3.76, -3.52], ["Si", -12.92, -5.14, 5.97], ["Si", -14.93, -3.73, 0.37], ["Si", -15.6, -5.15, 3.61], ["Si", -12.24, -3.74, 2.95], ["Si", -12.87, -2.24, -0.31], ["Si", -3.82, 5.28, 0.35], ["Si", -4.52, 3.78, 3.55], ["Si", -12.15, -0.72, -3.5], ["Si", -12.9, -2.25, 6.03], ["Si", -14.87, -0.6, 0.49], ["Si", -15.57, -2.2, 3.59], ["Si", -12.27, -0.76, 2.89], ["Si", -12.89, 0.77, -0.25], ["Si", -14.95, 2.27, -6.0], ["Si", -15.65, 0.77, -2.77], ["Si", -12.15, 2.29, -3.49], ["Si", -12.94, 3.89, -0.4], ["Si", -20.52, 2.25, 6.75], ["Si", -15.57, 3.81, -2.72], ["Si", -12.22, 5.27, -3.44], ["Si", -12.94, 6.62, -0.41], ["Si", -14.95, -6.74, 6.74], ["Si", -10.02, -5.32, -2.77], ["Si", -12.17, 8.26, -3.52], ["Rh", -13.91, -5.23, 8.28], ["Rh", -8.35, -0.74, -1.87], ["Rh", -11.1, -2.23, -5.07], ["Rh", -5.57, -0.76, -1.28], ["Rh", -13.91, -2.26, 8.35], ["Rh", -8.35, 2.31, -1.88], ["Rh", -16.71, -2.22, 7.68], ["Rh", -5.58, 2.29, -1.29], ["Rh", -13.96, 2.25, 4.43], ["Rh", -16.67, 0.74, 1.34], ["Rh", -11.17, 2.24, 5.12], ["Rh", -13.92, 0.73, 8.26], ["Rh", -8.36, 5.28, -1.94], ["Rh", -16.69, 0.78, 7.69], ["Rh", -5.59, 5.28, -1.27], ["Rh", -13.93, 3.79, 1.93], ["Rh", -13.94, 5.26, 4.5], ["Rh", -16.69, 3.76, 1.34], ["Rh", -11.15, 5.23, 5.13], ["Rh", -8.39, 8.23, -1.93], ["Rh", -16.69, 3.74, 7.67], ["Rh", -11.2, 5.23, 11.48], ["Rh", -13.92, 6.79, 1.94], ["Rh", -8.37, -3.74, 4.49], ["Rh", -11.12, -5.23, 1.32], ["Rh", -11.16, 8.26, 5.12], ["Rh", -13.92, 6.76, 8.29], ["Rh", -8.38, -3.78, 10.85], ["Rh", -11.13, -5.27, 7.66], ["Rh", -11.18, 8.24, 11.47], ["Rh", -8.32, -2.26, 1.92], ["Rh", -8.38, -0.74, 4.48], ["Rh", -11.1, -2.26, 1.3], ["Rh", -5.6, -0.74, 5.1], ["Rh", -8.32, -2.24, 8.3], ["Rh", -8.38, -0.7, 10.84], ["Rh", -11.1, -2.24, 7.66], ["Rh", -16.72, -6.69, 5.11], ["Rh", -8.32, 0.75, 1.92], ["Rh", -8.37, 2.25, 4.47], ["Rh", -11.12, 0.72, 1.32], ["Rh", -5.58, 2.26, 5.1], ["Rh", -8.34, 0.77, 8.28], ["Rh", -8.41, 2.3, 10.8], ["Rh", -11.14, 0.79, 7.65], ["Rh", -16.7, -3.69, 5.11], ["Rh", -8.34, 3.76, 1.92], ["Rh", -8.37, 5.25, 4.48], ["Rh", -11.14, 3.73, 1.29], ["Rh", -5.57, 5.27, 5.14], ["Rh", -8.42, 5.25, 10.81], ["Rh", -11.15, 3.75, 7.67], ["Rh", -16.7, -0.74, 5.11], ["Rh", -8.34, 6.77, 1.93], ["Rh", -8.38, 8.26, 4.5], ["Rh", -11.13, 6.75, 1.29], ["Rh", -16.7, 2.28, -1.2], ["Rh", -8.37, 6.75, 8.29], ["Rh", -19.52, 2.21, 4.5], ["Rh", -11.14, 6.71, 7.68], ["Rh", -16.71, 2.23, 5.14], ["Rh", -8.34, 9.76, 1.92], ["Rh", -2.83, -0.76, 4.47], ["Rh", -5.54, -2.26, 1.29], ["Rh", -16.72, 5.27, -1.24], ["Rh", -19.47, 3.79, 1.95], ["Rh", -13.94, -6.76, 4.5], ["Rh", -5.55, -2.24, 7.67], ["Rh", -16.73, 5.29, 5.13], ["Rh", -2.76, 0.75, 1.89], ["Rh", -13.91, -3.75, -1.88], ["Rh", -5.53, 0.76, 1.29], ["Rh", -11.14, -3.76, -1.27], ["Rh", -13.89, -5.23, 1.97], ["Rh", -5.55, 0.81, 7.66], ["Rh", -11.19, -3.72, 5.13], ["Rh", -13.88, -2.24, -4.45], ["Rh", -13.9, -0.75, -1.87], ["Rh", -5.55, 3.77, 1.31], ["Rh", -11.13, -0.73, -1.26], ["Rh", -13.86, -2.27, 1.99], ["Rh", -16.66, -2.22, 1.31], ["Rh", -11.2, -0.76, 5.11], ["Rh", -13.89, 0.78, -4.43], ["Rh", -13.91, 2.25, -1.87], ["Rh", -5.56, 6.78, 1.32], ["Rh", -11.14, 2.29, -1.26], ["Rh", -13.88, 3.79, -4.39], ["Rh", -5.55, 9.77, 1.31], ["Rh", -11.16, 5.27, -1.26], ["Rh", -13.9, 6.76, -4.41], ["Rh", -8.36, -3.75, -1.89], ["Rh", -11.09, -5.26, -5.08], ["Rh", -11.16, 8.23, -1.28]]}, "notes_on_the_results": {"doubts": ["The perfect crystal has few or slow carriers, which so few k-points sample poorly, so with few or weak defects the value may be off severalfold."]}, "run_times": ["relaxations with the learned potential PET-MAD, and not DFT, 4 runs (194 to 200 atoms): 18 to 24 s each on 4 vCPUs (Intel Xeon).", "PBEsol relaxation, in VASP, 4 runs (194 to 200 atoms): 1,104 to 1,541 s each on 32 vCPUs (AMD EPYC, Intel Xeon).", "r²SCAN single point with optical matrix elements, in VASP, 6 runs (194 to 200 atoms): 1,565 to 2,890 s each on 32 vCPUs (AMD EPYC, Intel Xeon).", "PBEsol single point with optical matrix elements, in VASP, 6 runs (194 to 200 atoms): 848 to 2,295 s each on 32 vCPUs (AMD EPYC, Intel Xeon).", "LDA single point with optical matrix elements, in VASP, 6 runs (194 to 200 atoms): 1,023 to 2,040 s each on 32 vCPUs (AMD EPYC, Intel Xeon)."]}